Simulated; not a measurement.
{"formula": "Cs3U2O6(PO4)", "space_group": "C2/c", "property": "orbital make-up of the electronic states", "method": {"name": "r²SCAN, with Löwdin's projections of the states", "program": "our DFT code", "known_error": "In our tests on 61 crystals, our DFT code and VASP agreed within 0.05 eV on a centre and 1 point on a share nine times in ten, but another choice of orbitals often changes a share by 10 to 60% of itself, and typically moves a centre by 0.1 eV, or by 0.3 for an early metal's d and 0.7 for a metal's p."}, "notes": ["Our DFT code projects the states on free atoms' orbitals, made orthogonal by Löwdin's method, and our own script averages over energy, so counts and shares are approximate.", "A shell's centre is the mean energy of the middle 80% of its filled states, over all its element's atoms, and its marks are the means around their 10% and 90% points. Its count includes its share of the bonds, so a formally empty shell has one too.", "What a shell has below the lowest energy that is counted, as in the 2s bands of N, O and F, is left out, so its count can be short.", "Energies are from the valence-band top, and states are counted down to −12 eV, or −17 for Cs 5p. A shell may have gaps between its marks, so its centre is a mean and needn't be a level. Weight in a distant band can pull a mark far out, and the centre too.", "In reality the 5f states of U are much changed by spin–orbit coupling and by correlation, which are left out, so their figures are only a rough guide.", "The shares of the highest filled and the lowest empty state are means over any states that are degenerate with them. Those within 0.3 eV can differ, since a flatter band nearby can outweigh that state.", "The rest of the states lies in shells that aren't named, such as most elements' outer s, or in no orbital, as between the atoms. Most metals' empty p shells aren't projected on, so their neighbours' counts and shares take in part of that weight.", "The empty d shell of Cs isn't projected on, so the other atoms' shares take in part of that weight.", "The d shell of U is wide enough to take in part of the neighbours' states, so its weight in the filled states can be too high.", "These states are calculated without spin–orbit coupling, which would split Cs 5p.", "The remaining notes are on the crystal's structure and ground state.", "Where empty 5f levels set the gap, that in r²SCAN can be far narrower than a hybrid functional's, and we haven't tested it against measurement.", "With spin–orbit coupling a gap in r²SCAN is usually too narrow, so it needn't be nearer the real one than the gap without."], "values": {"filled_shells": {"Cs 5p": {"electrons_per_atom": 5.9, "centre_eV": -6.72, "lower_mark_eV": -7.1, "upper_mark_eV": -6.0}, "U 6d": {"electrons_per_atom": 1.7, "centre_eV": -3.12, "lower_mark_eV": -5.8, "upper_mark_eV": -1.8}, "U 5f": {"electrons_per_atom": 2.5, "centre_eV": -1.61, "lower_mark_eV": -2.9, "upper_mark_eV": -0.2}, "P 3p": {"electrons_per_atom": 1.0, "centre_eV": -5.03, "lower_mark_eV": -5.8, "upper_mark_eV": -3.0}, "O 2p": {"electrons_per_atom": 4.7, "centre_eV": -2.22, "lower_mark_eV": -4.7, "upper_mark_eV": -0.5}}, "shares_within_0.3_eV_of_the_valence_band_top_percent": {"O 2p": 73, "U 5f": 19, "the rest": 8}, "shares_within_0.3_eV_of_the_conduction_band_bottom_percent": {"U 5f": 98, "O 2p": 1, "the rest": 1}, "shares_of_the_highest_filled_state_percent": {"O 2p": 67, "U 5f": 23, "the rest": 10}, "shares_of_the_lowest_empty_state_percent": {"U 5f": 99}}, "structure": {"cell": {"a": 13.662, "b": 8.174, "c": 12.469, "beta": 114.49}, "sites": [["Cs", "4a", 0, 0, 0], ["Cs", "8f", 0.2027, 0.2117, 0.3179], ["U", "4b", 0, 0.5, 0], ["U", "4c", 0.25, 0.25, 0], ["P", "4e", 0, 0.737, 0.25], ["O", "8f", 0.0422, 0.3683, 0.676], ["O", "8f", 0.0695, 0.3331, 0.4577], ["O", "8f", 0.0936, 0.1546, 0.8334], ["O", "8f", 0.1477, 0.3606, 0.0708], ["O", "8f", 0.2427, 0.057, 0.0735]], "relaxed_in": "r²SCAN", "starting_structure": "a calculated one from the Materials Project"}, "ground_state": {"method": "r²SCAN", "program": "our DFT code", "energy_above_hull_meV_per_atom": 0, "magnetic_order": "none"}, "notes_on_the_results": {"notes": ["The highest energy at which Cs 5p holds most of the states is −6.37 eV, and the next band begins 0.60 eV above that."]}, "run_times": {"this_property": ["Our DFT code, r²SCAN single point with density of states (32 atoms, 4×4×4 k-mesh, 9×9×9 k-mesh for the density of states): 3.1 min on 16 vCPUs (AMD EPYC)."]}}